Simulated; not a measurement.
{"formula": "CsBr", "space_group": "Pm-3m", "property": "the elastic constants, and the bulk, shear and Young's moduli", "method": {"name": "small strains, starting from the crystal as relaxed in r²SCAN+D3", "program": "our DFT code", "run_in": "r²SCAN+D3", "as_run": ["Our DFT code strained the relaxed crystal, in r²SCAN+D3."], "in_general": "The cell is strained slightly along each independent direction, its atoms are relaxed, and the elastic constants are read from the stresses, in the ground state's own method and magnetic order. The moduli are Hill's means for a dense polycrystal at 0 K. They say how a perfect crystal gives at first, and nothing of when it yields or breaks. Our DFT code, VASP or ABINIT gives the forces and stresses, and our own scripts fit the constants to them. Outside our DFT code they also relax the atoms, and they correct VASP's stress for its cutoff."}, "notes": ["Our DFT code strained the relaxed crystal, in r²SCAN+D3."], "structure": {"cell": {"a": 4.285}, "sites": [["Cs", "1a", 0, 0, 0], ["Br", "1b", 0.5, 0.5, 0.5]], "relaxed_in": "r²SCAN+D3", "starting_structure": "a measured one from the Crystallography Open Database"}, "values": {"bulk_modulus_in_GPa": 17, "shear_modulus_in_GPa": 10, "Young's_modulus_in_GPa": 26}, "notes_on_the_results": {"notes": ["Elastic constants in GPa (atoms relaxed under strains of about 1%): C₁₁ = 32.1, C₁₂ = 9.1, C₄₄ = 9.6.", "A polycrystal, by Hill's mean: bulk modulus 16.8 GPa, shear modulus 10.3 GPa, Young's modulus 25.6 GPa, Poisson's ratio 0.24."]}, "run_times": {"this_calculation": ["Our DFT code, r²SCAN+D3 relaxation in a fixed cell for the elastic constants, 2 runs (2 atoms, 256 k-points, 1 step): 3 s each on 4 vCPUs (Intel Xeon)."]}}